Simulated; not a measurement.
{"material": "amorphous Al₂O₃", "defect": "Sn in place of Al", "method": "These results are calculated by density functional theory, in the hybrid HSE06 unless a key names another functional. The film is modelled by 6 periodic cells, with no surface, which were chosen from 8 for a low energy and a wide gap. First the learned potential PET-MAD-S 1.6 quenched them from the melt at about 60 K/ps, with springs to keep hot anions from pairing. r²SCAN then aged each by keeping whichever of over 100 local disturbances lowered it, and r²SCAN+rVV10 relaxed it to zero stress. Plain r²SCAN then relaxed its atoms once more. Each site is a random Al atom of a cell. The film only relaxes about the defect, and isn't melted or annealed with it, so an impurity that was there during growth may be bonded otherwise. Our plane-wave PAW DFT code relaxed each charge at fixed volume and spin, first in r²SCAN (500 eV) from distorted starts and from the neighbouring charges' structures, and then in HSE06 (450 eV) from the best of those, at the k-point (¼, ¼, ¼), with Γ too for the band edges. Spin–orbit coupling and zero-point motion are left out. Charged cells have Kumagai and Oba's correction, and vertical levels that of Gake et al., both in our own code, with the film's dielectric constants from perturbation theory in r²SCAN, at Γ in one to three of its cells.", "known_error": "In our tests, mostly on vacancies, H and main-group guests in oxides and nitrides, a site's thermodynamic level in HSE06 moved by 0.05 eV in VASP at the same structures (root mean square), by 0.2 in a cell four times as large, and by 0.2 with 60% more starts, which moved a mean of six sites by 0.1. Most hardly moved, and a few by 1 eV or more. Those starts moved HSE06's vertical levels by 0.4 eV, and formation energies in both HSE06 and r²SCAN by 0.2, apart from two sites in Si₃N₄. Where we compared them, HSE06's gaps of such cells lay from about 1.5 eV under measured ones (SiO₂ and AlN) to about 1 over (Nb₂O₅), so whether a level near an edge is in a real film's gap isn't settled.", "check_against_measurements": "In HSE06, eleven vertical levels in amorphous oxides were 0.9 eV from measured absorption, photoemission and detrapping energies (root mean square), which misses our bar of 0.6, though an absorption also has the attraction that these leave out. The error in a change was 1.2 eV, against 2.1 for predicting none. HSE06's thermodynamic levels in two silicate glasses failed against redox potentials in melts: under 80% of pairs were in order, and changes were worse than predicting none. A melt compensates each charge and these cells don't, and the errors follow the defect's charge, by about 1 eV for each unit.", "definitions": "A level is the Fermi level at which two relaxed charges are equal in energy, whatever barrier lies between them. A vertical level keeps the atoms of its first charge, and has no attraction between electron and hole. Each method's edges are its own highest filled and lowest empty levels of the same cell with nothing added. They can be tail states, and they and the film's own traps can lie on the miscoordinated atoms that a fast quench leaves. U is the level at which a charge gains an electron less that at which it loses one. It is given only at sites where every carrier is on or beside the defect, and the spin on the Sn changes in both steps with no bond between anions made or broken, so its mean needn't be the difference of the mean levels. A carrier counts as spread if under about half of it lies in a sphere of 15 atoms' volume. So small a cell can't hold a shallow, hydrogen-like state. A state with no unpaired electron is spin-restricted. Each method has its own state of each charge, which is the lowest that it found, except that one with a spread carrier has to be 0.7 eV lower to count, and one with a carrier trapped elsewhere 0.5 eV. Charges that weren't tried can be lower, as the film itself can trap further carriers. A bond is any contact within 0.45 Å of the covalent radii's sum that no third atom bridges at over 80°. Formation energies have the Fermi level at the method's own valence edge, and exchange atoms with grey Sn and fcc Al. They leave out what the glass itself gained, where undoing the defect shows a gain. If the Sn held all the change, its formal valence would be the charge plus 3. An atom's spin or share is that in its Voronoi cell.", "charges_tried": ["+1", "0", "−1"], "site": "6 of 6", "place_angstrom": [5.31, 1.0, 8.33], "bonds_of_the_Al_that_was_there_in_r2scan": "O at 1.76, O at 1.77, O at 1.78, O at 1.79 Å", "the_host_cells_atoms_by_number_of_bonds_in_r2scan": {"Al": {"4": 23, "5": 18, "6": 3}, "O": {"2": 2, "3": 60, "4": 4}}, "structure_before_relaxing_made_from_the_r2scan_host": {"lattice_angstrom": [[10.379, -0.126, -0.168], [-0.122, 10.994, 0.298], [-0.164, 0.294, 10.325]], "positions_angstrom": {"Al1": [9.37, 5.5, 9.98], "Al2": [4.65, 4.14, 8.92], "Al3": [6.24, 9.67, 0.53], "Al4": [2.15, 4.43, 6.67], "Al5": [9.16, 10.41, 7.39], "Al6": [10.15, 7.38, 1.06], "Al7": [6.72, 7.25, 6.27], "Al8": [5.57, 5.66, 3.26], "Al9": [0.75, 8.6, 6.04], "Al10": [1.83, 10.7, 7.97], "Al11": [3.55, 9.36, 9.43], "Al12": [1.16, 7.33, 8.89], "Al13": [2.05, 1.73, 5.33], "Al14": [7.47, 1.43, 6.8], "Al15": [10.28, 11.08, 3.56], "Al16": [8.65, 8.2, 3.78], "Al17": [3.04, 5.98, 4.01], "Al18": [3.95, 3.55, 1.84], "Al19": [4.0, 6.62, 7.93], "Al20": [2.92, 0.42, 2.65], "Al21": [7.67, 2.97, 0.29], "Al22": [0.22, 1.63, 0.87], "Al23": [8.01, 4.48, 5.14], "Al24": [8.55, 0.62, 9.44], "Al25": [1.61, 8.7, 3.57], "Al26": [1.1, 4.72, 2.21], "Al27": [7.91, 8.29, 9.04], "Al28": [9.87, 2.8, 3.22], "Al29": [7.86, 5.78, 2.03], "Al30": [0.35, 6.05, 4.68], "Al31": [4.38, 8.55, 2.34], "Al32": [7.7, 0.39, 2.15], "Al33": [0.78, 10.07, 10.88], "Al34": [10.03, 5.36, 7.37], "Al35": [4.69, 3.72, 5.64], "Al36": [6.99, 10.04, 4.84], "Al37": [2.98, 2.4, 10.17], "Al38": [3.97, 9.02, 6.15], "Al39": [5.11, 0.81, 4.88], "Al40": [5.52, 6.89, 0.17], "Al41": [7.06, 4.31, 7.69], "Al42": [6.58, 2.65, 3.2], "Al43": [0.52, 2.28, 8.1], "O44": [4.55, 5.19, 4.71], "O45": [7.18, 8.22, 4.81], "O46": [6.41, 8.48, 9.95], "O47": [0.77, 9.97, 4.61], "O48": [6.97, 5.53, 6.29], "O49": [1.69, 1.3, 7.05], "O50": [0.57, 3.09, 1.83], "O51": [8.92, 2.34, 10.09], "O52": [8.6, 4.95, 8.4], "O53": [5.81, 9.51, 2.21], "O54": [10.44, 4.52, 3.46], "O55": [5.61, 1.06, 6.58], "O56": [8.2, 3.13, 3.87], "O57": [7.76, 3.13, 6.46], "O58": [5.17, 9.98, 5.28], "O59": [2.89, 7.78, 8.69], "O60": [2.81, 4.63, 2.67], "O61": [3.76, 3.77, 0.11], "O62": [8.71, 7.18, 10.12], "O63": [7.9, 10.87, 6.22], "O64": [0.64, 3.85, 7.33], "O65": [8.39, 4.48, 0.94], "O66": [7.63, 10.67, 0.83], "O67": [3.2, 5.08, 7.87], "O68": [5.5, 3.97, 2.48], "O69": [1.29, 2.3, 9.73], "O70": [0.74, 8.18, -0.24], "O71": [4.92, 7.58, 6.72], "O72": [1.93, 5.6, 5.42], "O73": [5.42, 2.56, 4.56], "O74": [4.33, 7.06, 3.25], "O75": [9.32, 1.2, 2.35], "O76": [6.41, 3.8, 9.38], "O77": [3.05, 9.62, 2.83], "O78": [6.94, 1.99, 1.59], "O79": [3.31, 0.85, 4.36], "O80": [7.06, 1.18, 8.53], "O81": [4.19, 8.06, 0.6], "O82": [9.46, 1.14, 7.66], "O83": [2.98, 3.16, 5.77], "O84": [8.5, 10.0, 3.59], "O85": [2.47, 8.45, 5.41], "O86": [6.21, 6.28, 1.62], "O87": [0.34, 5.85, 1.19], "O88": [2.14, 10.47, 9.74], "O89": [10.05, 7.63, 4.68], "O90": [1.61, 6.89, 3.4], "O91": [10.93, 8.78, 1.91], "O92": [3.58, 1.74, 1.61], "O93": [5.32, 3.91, 7.24], "O94": [10.02, 11.2, 10.48], "O95": [4.12, 2.17, 8.88], "O96": [3.39, 10.0, 7.56], "O97": [0.5, 5.73, 9.14], "O98": [4.87, 10.58, 9.69], "O99": [1.16, 11.48, 2.37], "O100": [6.63, 0.63, 3.67], "O101": [5.1, 6.08, 9.18], "O102": [7.79, 7.94, 7.4], "O103": [0.53, 7.24, 7.24], "O104": [0.4, 9.88, 7.29], "O105": [7.31, 5.49, 3.72], "O106": [0.53, 1.77, 4.43], "O107": [8.49, 9.93, 8.92], "O108": [8.81, 7.24, 2.33], "O109": [9.52, 5.26, 5.68], "Sn110": [5.31, 1.0, 8.33]}}, "gap_in_hse06_ev": 5.28, "gap_in_r2scan_ev": 4.16, "levels": [{"charges": "+1/0", "above_valence_edge_in_hse06_ev": 3.74, "below_conduction_edge_in_hse06_ev": 1.54, "above_valence_edge_in_r2scan_ev": 2.83}, {"charges": "0/−1", "above_valence_edge_in_hse06_ev": 3.05, "below_conduction_edge_in_hse06_ev": 2.23, "above_valence_edge_in_r2scan_ev": 2.15}, {"charges": "+1/−1", "above_valence_edge_in_hse06_ev": 3.39, "below_conduction_edge_in_hse06_ev": 1.88, "above_valence_edge_in_r2scan_ev": 2.49}], "vertical_levels": [{"from_charge": "+1", "to_charge": "0", "above_valence_edge_in_hse06_ev": 5.2, "below_conduction_edge_in_hse06_ev": 0.07}, {"from_charge": "0", "to_charge": "+1", "above_valence_edge_in_hse06_ev": 2.03, "below_conduction_edge_in_hse06_ev": 3.24}, {"from_charge": "0", "to_charge": "−1", "above_valence_edge_in_hse06_ev": 5.22, "below_conduction_edge_in_hse06_ev": 0.06}, {"from_charge": "−1", "to_charge": "0", "above_valence_edge_in_hse06_ev": 0.94, "below_conduction_edge_in_hse06_ev": 4.34}], "u_by_charge_in_hse06_ev": {"0": -0.69}, "states_in_hse06": [{"charge": "+1", "unpaired_electrons": 0, "lowest_of_the_charges_tried_at_fermi_levels": "below 3.39 eV", "formation_energy_in_r2scan_ev": 3.13, "correction_included_in_hse06_ev": 0.41, "bonds_of_the_added_Sn": "O at 1.93, O at 1.94, O at 1.98, O at 1.98, O at 2.26 Å", "unpaired_electrons_tried_in_either_method": [0], "starts": {"HSE06": 1, "r²SCAN": 7}, "largest_force_ev_per_angstrom": 0.026, "relaxed_positions_of_atoms_that_moved_over_0.15_angstrom": {"Al11": [3.42, 9.26, 9.7], "Al39": [5.15, 0.8, 4.7], "O55": [5.72, 1.12, 6.36], "O81": [4.13, 7.92, 0.71], "O95": [3.94, 2.18, 8.84], "O96": [3.53, 10.26, 7.57], "O98": [4.76, 10.45, 9.92], "Sn110": [5.08, 0.78, 8.16]}}, {"charge": "0", "unpaired_electrons": 1, "carriers": "on or beside the defect", "formation_energy_in_r2scan_ev": 5.96, "bonds_of_the_added_Sn": "O at 2.01, O at 2.03, O at 2.06, O at 2.08 Å", "atoms_with_most_spin": [{"atom": "Sn110", "spin": 0.42}, {"atom": "O55", "spin": 0.15, "from_the_added_atom_angstrom": 2.1, "bonds": "Al at 1.76, Al at 1.83, Sn at 2.06 Å"}, {"atom": "O95", "spin": 0.11, "from_the_added_atom_angstrom": 2.0, "bonds": "Al at 1.72, Al at 1.88, Sn at 2.01 Å"}], "unpaired_electrons_tried_in_either_method": [1], "starts": {"HSE06": 1, "r²SCAN": 15}, "largest_force_ev_per_angstrom": 0.012, "relaxed_positions_of_atoms_that_moved_over_0.15_angstrom": {"Al14": [7.63, 1.45, 6.73], "Al37": [2.85, 2.59, 10.25], "Al39": [5.15, 0.81, 4.69], "O55": [5.89, 1.18, 6.24], "O61": [3.7, 3.93, 0.19], "O73": [5.3, 2.58, 4.34], "O95": [3.99, 2.42, 8.98], "O98": [4.75, 10.52, 9.91], "Sn110": [5.06, 0.96, 8.11]}}, {"charge": "−1", "unpaired_electrons": 0, "carriers": "on or beside the defect", "lowest_of_the_charges_tried_at_fermi_levels": "above 3.39 eV", "formation_energy_in_r2scan_ev": 8.12, "correction_included_in_hse06_ev": -0.01, "bonds_of_the_added_Sn": "O at 2.06, O at 2.08, O at 2.15, O at 2.19, Al at 2.92 Å", "other_minima": [{"uncorrected_energy_over_this_in_hse06_ev": 0.26, "unpaired_electrons": 0}], "unpaired_electrons_tried_in_either_method": [0, 2], "starts": {"HSE06": 2, "r²SCAN": 28}, "largest_force_ev_per_angstrom": 0.041, "relaxed_positions_of_atoms_that_moved_over_0.15_angstrom": {"Al3": [6.15, 9.79, 0.62], "Al5": [8.59, 9.7, 7.23], "Al9": [0.93, 8.69, 6.01], "Al10": [1.34, 10.59, 7.84], "Al14": [8.01, 1.49, 6.84], "Al17": [3.09, 6.4, 4.34], "Al27": [7.79, 8.3, 9.2], "O46": [6.33, 8.55, 10.09], "O47": [0.9, 9.94, 4.5], "O55": [4.63, -1.36, 7.63], "O63": [7.75, 10.88, 6.2], "O68": [5.46, 3.86, 2.63], "O71": [4.88, 7.44, 6.6], "O73": [5.53, 2.5, 4.77], "O80": [7.04, 1.09, 8.27], "O82": [9.5, 1.26, 7.75], "O85": [2.71, 8.11, 5.06], "O88": [2.02, 10.36, 9.51], "O95": [4.02, 2.26, 8.76], "O96": [2.31, 9.68, 6.77], "O98": [4.65, 10.81, 10.07], "O102": [7.69, 8.12, 7.44], "O104": [-0.1, 9.81, 7.1], "Sn110": [5.07, 0.74, 7.81]}}]}